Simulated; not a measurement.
{"step": "AlH* → Al* + H*", "face": "Co(0001)", "about": "Part of a network of reactions for the thermal atomic layer deposition of Co on itself. The slab was cut from the crystal at rev-vdW-DF2's lattice (a = 2.478, c = 4.003 Å), and is 6.0 Å thick, with its lowest 50% of atoms held. It's a magnet in rev-vdW-DF2, with up to 1.7 μB on an atom, and the learned potentials that proposed its structures take no spin. In rev-vdW-DF2's tests of this slab with Cl, CO and an adatom, a finer k-mesh than the energies' moved an energy of adsorption by up to 0.02 eV (1.2%), a wider cell (where the site was the same) by 0.01 eV (0.7%), and more held layers by 0.02 eV (0.9%), where the percentages are of those energies' mean size. r²SCAN+rVV10 makes the clean slab a stronger magnet than rev-vdW-DF2 does (1.80 μB an atom against 1.67), and can stand apart on it: counted from CH₄ and H₂, it puts a C atom 0.67 eV higher, against at most 0.13 on the pure metals without spin.", "method": "Plane-wave PAW DFT in our DFT code. rev-vdW-DF2 made the structures and vibrations, from starts that learned potentials proposed, and r²SCAN+rVV10, optB88-vdW and RPBE are single points on those structures. optB88-vdW is close kin to rev-vdW-DF2, so their agreement shows little, and RPBE has no dispersion, so it binds large fragments too weakly. A star marks what is adsorbed. Each fragment is alone in its cell on a clean face, where a film that grows is crowded and rough. Energies are electronic, with no zero-point energy unless they say so. The slab is Co64, with its lowest 32 atoms held, in a cell of 0.85 nm² by 22.5 Å, with a dipole correction. Its k-mesh is 2×2 shifted for structures and 3×3 shifted for energies, which are extrapolated from a Gaussian smearing of 0.2 eV. Each energy had a search for lower electronic states. rev-vdW-DF2's also tested for a magnet, and the other methods have spin only where it found one. Wavenumbers are with the slab held still, so by the reduced mass the stretch of a bond to one of its atoms is too low, by up to about half where that atom is much the lighter. Reactants and products are each at their lowest found, and apart, from runs that aren't among those timed here. Atoms count as bonded within 1.22 times the sum of their covalent radii plus 0.1 Å, and hollows of different stacking aren't told apart.", "search": "The learned potential PET-MAD began 18 scans and 40 guesses with the bonds half made, and refined the lowest, which it also tried at 24 other places. Another learned potential climbed from 32 copies of the lowest tops. DFT tried 4 of the lowest paths, and a lower one may exist. Moves between sites and conformers are taken to be faster than the step. One calculator jumped between all these structures, which is the likely cause of any warning on its trajectory's energy.", "known_errors": ["Against 15 barriers of small molecules on Ru, Rh, Ir and NiAl, derived from measurements (three are those of functionals that match molecular beams, one of them RPBE), the mean absolute error was 0.41 eV (46% of the mean size) in rev-vdW-DF2, 0.50 (55%) in r²SCAN+rVV10, 0.35 (39%) in optB88-vdW and 0.16 (18%) in RPBE. On average rev-vdW-DF2 put the 7 from the gas 0.56 eV (77%) too low, the 5 splittings on the surface 0.29 eV (31%) too low and the 3 recombinations 0.28 eV (22%) too high. In rev-vdW-DF2, 29 differences between them of over 0.2 eV (0.87 on average) were 58% off, and 86% had the right sign. So rev-vdW-DF2 missed our pass mark (0.2 eV and 25%, with differences under 50% off and 85% right in sign). RPBE met it. Trends between faces are barely tested. No measured case had a halogen, a precursor or a large ligand, or was on Mo or a silicide.", "In all 26 whole reactions that were checked against tabulated enthalpies (of metal halides, carbonyls and RuO₄), all four methods put the way from the gaseous precursor to the film too far uphill, by a mean 1.6 to 1.9 eV a molecule (47% to 57% of the mean size). Their spread doesn't show this error, and how it's shared among the steps is unknown.", "A random 162 steps were searched again on PET-MAD alone, about three times as hard and from another seed. In rev-vdW-DF2 its top was over 0.1 eV lower (about 14% of a typical barrier) in 24, and that much higher in 11. Only 10 of the lower ones were converged saddles that lead to the products, and those were at most 0.5 eV lower.", "As a test of the program alone, VASP made r²SCAN+rVV10 single points on the same structures for 1099 steps of smaller fragments without spin. Its barriers differed from our DFT code's by a mean 0.004 eV (0.6% of their mean size), and by at most 0.03."], "outcome": "The top is a saddle that was converged on DFT's forces, with a negative curvature along its mode. DFT relaxations from its two sides gave the structures before and after it. Those could stop at 0.05 eV/Å, so either may be a shelf and no true minimum. The saddle's mode hardly changes the reacting Al–H distance, so it's mainly another motion, such as a turn, a slide or an approach to the slab.", "top_above_the_reactants_eV": {"rev-vdW-DF2": 0.65, "r²SCAN+rVV10": 0.7, "optB88-vdW": 0.67, "RPBE": 0.76, "range": "0.11 eV, 16% of their mean size (0.05 eV without RPBE)"}, "reaction_energy_eV": {"rev-vdW-DF2": -0.13, "r²SCAN+rVV10": 0.06, "optB88-vdW": -0.06, "RPBE": 0.09, "range": "0.22 eV, of values near zero (0.19 eV without RPBE)", "signs": "differ"}, "rates": {"about": "By transition-state theory, at kT/h over the highest in free energy of the top and the two sides, with no tunnelling, diffusion or count of equivalent paths. Where two fragments meet, a constant is per site, and is to be multiplied by both coverages. The adsorbate's atoms vibrate harmonically on a rigid slab, with imaginary modes and those under 50 cm⁻¹ raised to that, which understates the entropy of what is loosely bound.", "°C": [200, 300, 400], "forward": {"rev-vdW-DF2_zero_point_change_to_the_top_eV": -0.04, "rev-vdW-DF2_prefactor_over_the_top_at_300_°C_per_s": "4.3e+12", "log10_rate_constant_per_s": {"rev-vdW-DF2": [6.0, 7.2, 8.0], "r²SCAN+rVV10": [5.5, 6.8, 7.7], "optB88-vdW": [5.9, 7.1, 7.9], "RPBE": [4.9, 6.3, 7.2], "range": [1.1, 0.9, 0.8], "range_without_RPBE": [0.5, 0.4, 0.3]}}, "backward": {"rev-vdW-DF2_zero_point_change_to_the_top_eV": -0.05, "rev-vdW-DF2_prefactor_over_the_top_at_300_°C_per_s": "1.1e+13", "log10_rate_constant_per_s": {"rev-vdW-DF2": [5.2, 6.6, 7.6], "r²SCAN+rVV10": [6.6, 7.8, 8.6], "optB88-vdW": [5.7, 7.1, 8.0], "RPBE": [6.3, 7.6, 8.4], "range": [1.4, 1.2, 1.0], "range_without_RPBE": [1.4, 1.2, 1.0]}}}, "in_rev-vdW-DF2": {"apart": {"AlH*": "Al to 3 Co", "Al*": "Al to 3 Co", "H*": "H to 3 Co"}, "along_the_path": {"before": {"eV_against_the_top_on_the_structures_mesh": -0.65, "parting_Al1–H2_Å": 1.59, "bonded": "Al to 3 Co"}, "top": {"eV_against_the_top_on_the_structures_mesh": 0.0, "parting_Al1–H2_Å": 1.64, "bonded": "Al to 3 Co"}, "after": {"eV_against_the_top_on_the_structures_mesh": -0.72, "parting_Al1–H2_Å": 3.18, "bonded": "Al to 3 Co; H to 3 Co"}}, "at_the_top": {"bonds_to_the_slab_Å": {"Al1–Co(s)": [2.35, 2.36, 2.45]}, "own_bonds_Å": {"Al1–H2": 1.64}, "bader_charge_e": 0.78, "bader_charges_e": {"Al1": 1.41, "H2": -0.63}, "work_function_eV": {"clean": 5.21, "with_it": 4.78}, "d_band_centre_of_the_bonded_atoms_when_clean_eV": -1.39, "moment_of_the_cell_μB": {"clean": 106.89, "with_it": 106.1}, "largest_move_of_a_slab_atom_Å": 0.08, "wavenumbers_cm-1": "618i 116 145 292 376 1642", "structure_Å": "Al1 0.00 0.00 1.87; H2 -1.34 0.77 2.43; Co(s) 1.14 0.81 -0.02; Co(s) -1.43 0.83 0.06; Co(s) -0.13 -1.39 -0.02"}}, "run_times": ["a search for a fragment's poses with the learned potential PET-MAD (66 atoms): 168 s on 16 vCPUs (Intel Xeon).", "a search for a step's saddles with the learned potential PET-MAD (66 atoms): 1,191 s on 16 vCPUs (AMD EPYC).", "rev-vdW-DF2 search for a saddle and its ends in our DFT code, with the learned potential PET-MAD choosing the steps, 2 runs (66 atoms): 997 to 1,305 s each on 16 vCPUs (AMD EPYC, Intel Xeon).", "rev-vdW-DF2 relaxation of a slab in our DFT code (64 atoms): 82 s on 16 vCPUs (Intel Xeon).", "rev-vdW-DF2 single point on a slab in our DFT code, with a search for lower electronic states, 3 runs (64 to 66 atoms): 138 to 294 s each on 16 vCPUs (AMD EPYC, Intel Xeon).", "r²SCAN+rVV10 single point on a slab in our DFT code, with a search for lower electronic states, 2 runs (64 to 66 atoms): 241 to 282 s each on 16 vCPUs (AMD EPYC).", "optB88-vdW single point on a slab in our DFT code, with a search for lower electronic states, 2 runs (64 to 66 atoms): 176 to 277 s each on 16 vCPUs (AMD EPYC, Intel Xeon).", "RPBE single point on a slab in our DFT code, with a search for lower electronic states, 2 runs (64 to 66 atoms): 124 to 609 s each on 16 vCPUs (AMD EPYC, Intel Xeon).", "searches for saddles and their ends with a learned potential, and not DFT (66 atoms): 21 s on one shared H100.", "rev-vdW-DF2 force constants of an adsorbate by finite differences in our DFT code (66 atoms): 269 s on 16 vCPUs (AMD EPYC)."]}